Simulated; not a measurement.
{"formula": "FeRuIr2", "space_group": "P4/mmm", "property": "electric field gradients and quadrupole couplings", "method": {"name": "r²SCAN", "program": "dft", "known_error": "These runs use the DFT code's usual PAW data, as the ground state did."}, "notes": ["The gradients are for atoms at rest. Vzz is the tensor's principal value of largest size. A coupling is the size of eQVzz/h, for the isotope's tabulated quadrupole moment Q (Stone, IAEA, INDC(NDS)-0833, 2021).", "Spin–orbit coupling is left out, which can move the gradients at and beside Ir. In our tests it moved some heavy elements' by next to nothing, and Bi's in Bi₂Se₃ by over half.", "The gradients are those of the magnetic state, whose order, uneven filling of the orbitals or slight distortion can give a site a gradient or an asymmetry that the structure's symmetry forbids. Where it makes a site's atoms differ, the largest is given. An NQR line leaves out the hyperfine field of that order, which would split it.", "The remaining notes are on the crystal's structure and ground state.", "r²SCAN puts the magnetic metals Cr, Fe and Co too low in energy beside many of their compounds, so one that has been made can seem unstable, most of all where that element is among its competing phases.", "r²SCAN can give a metal moments that are too large, or that the real one lacks, and can choose the wrong order."], "caution": "Some of these results are doubtful; see the notes after them.", "structure": {"cell": {"a": 2.71, "c": 7.373}, "sites": [["Fe", "1a", 0, 0, 0], ["Ru", "1b", 0, 0, 0.5], ["Ir", "2h", 0.5, 0.5, 0.2443]], "relaxed_in": "r²SCAN", "starting_structure": "a calculated one from the Alexandria database"}, "values": {"sites": {"Fe": {"Vzz_1e21_V_per_m2": -2.35, "asymmetry": 0.0}, "Ru": {"Vzz_1e21_V_per_m2": -2.19, "asymmetry": 0.0, "isotope": "101Ru", "quadrupole_coupling_size_MHz": 24.3, "highest_NQR_line_MHz": 7.3}, "Ir": {"Vzz_1e21_V_per_m2": 5.0, "asymmetry": 0.0, "Vzz_axis": "along c", "isotope": "191Ir", "quadrupole_coupling_size_MHz": 98.7, "highest_NQR_line_MHz": 49.3}}}, "ground_state": {"method": "r²SCAN", "program": "dft", "energy_above_hull_meV_per_atom": 47, "magnetic_order": "antiferromagnetic"}, "notes_on_the_results": {"notes": ["By Löwdin's projections in the DFT code, Ir's d orbitals hold 7.94 electrons, and dxy + dx²−y² − (dxz + dyz)/2 − dz² is −0.06, with z along the axis of Vzz. These counts move charge from anions to cations, so they compare only between sites with like neighbours, and to about 0.03 electron. A positive imbalance makes Vzz more positive, but uneven p orbitals, which aren't counted, often outweigh it.", "The gradient at Ir is less sure than the known error says.", "At Fe and Ru, a coarser mesh of k-points may change the gradient by up to a quarter, or by 0.04 × 10²¹ V/m² where it is small."]}, "run_times": {"this_property": ["r²SCAN single point with electric field gradients (8 atoms, 3,888 k-points, spin-polarised): 99 s on 16 vCPUs (Intel Xeon).", "r²SCAN single point with electric field gradients on a coarser k-mesh as a check (8 atoms, 1,728 k-points, spin-polarised): 80 s on 4 vCPUs (Intel Xeon).", "r²SCAN single point (8 atoms, 800 k-points, spin-polarised): 37 s on 4 vCPUs (AMD EPYC).", "Together these used 34 vCPU-minutes."]}}